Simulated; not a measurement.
{"formula": "KPaVO5", "space_group": "C2/c", "property": "Bader charges", "method": {"name": "r²SCAN, with Bader's analysis of the density", "program": "our DFT code", "known_error": "In our tests on over 100 crystals, our DFT code's and VASP's mean charges of an element differed by 0.01 e in the median, and by about 0.3 e at most, in perchlorates, where our DFT code's match a calculation with all the electrons."}, "notes": ["A Bader charge is not an oxidation state: in a salt it's usually smaller, and in an alloy it also counts how the atoms share the space.", "Our own script averages the atoms' charges, and gives any maximum of the density on a bond between two like atoms of a non-metal or metalloid to those atoms.", "The values leave out spin–orbit coupling.", "The remaining notes are on the crystal's structure and ground state.", "Few compounds of Pa have been made, so a missing competing phase is likelier than usual.", "r²SCAN can choose the wrong magnetic order, or give one to a crystal that really has none."], "caution": "The crystal's structure or ground state is in some doubt; see the notes after the results.", "structure": {"cell": {"a": 7.339, "b": 9.846, "c": 8.004, "beta": 114.22}, "sites": [["K", "4e", 0, 0.3338, 0.25], ["Pa", "4a", 0, 0, 0], ["V", "4e", 0, 0.6843, 0.25], ["O", "4e", 0, 0.0704, 0.25], ["O", "8f", 0.0846, 0.2055, 0.6177], ["O", "8f", 0.1858, 0.4291, 0.8971]], "relaxed_in": "r²SCAN", "starting_structure": "a calculated one from the Alexandria database"}, "values": {"mean_charges_e": {"K": 0.86, "Pa": 2.99, "V": 2.12, "O": -1.2}, "mean_basin_volumes_Å3": {"K": 19.5, "Pa": 16.1, "V": 8.7, "O": 17.5}}, "ground_state": {"method": "r²SCAN", "program": "our DFT code", "energy_above_hull_meV_per_atom": 69, "magnetic_order": "ferromagnetic"}, "notes_on_the_results": {"notes": ["The remaining notes are on the crystal's structure and ground state.", "Without a U, the gap in r²SCAN of a compound with moments on an open d shell can be several times too narrow."]}, "run_times": {"this_property": ["Our DFT code, r²SCAN single point with Bader charges (16 atoms, 200 k-points, spin-polarised): 31 s on 16 vCPUs (AMD EPYC)."]}}